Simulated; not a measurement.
{"formula": "Zr3IrGa3", "space_group": "Cmcm", "property": "relaxed structure and formation energy", "method": {"name": "r²SCAN", "program": "dft", "known_error": "On alloys and other crystals with few anions or none in our tests, it missed measured formation enthalpies by 0.05 eV per atom and volumes by 1.5% on average. Its competing phases and elements may have used any of our builds. Put on one zero, their energies agreed within 0.13 meV per atom in nine of ten, but about one magnetic run in fifty ended in another state."}, "notes": ["A learned potential took the relaxation's first steps, and DFT finished it. No distortion of lower symmetry was looked for, except any that an order of spins or orbitals brings, so the crystal may be unstable against one.", "The values with spin–orbit coupling rest on a further run, with no atom moved. All the others leave it out.", "The hull is built from a list of measured and predicted phases of these elements, in the same method. Most of those were relaxed by a learned potential and then loosely by DFT, which in a few left the potential's cell as it was.", "In our tests the cohesive energies of 22 transition metals missed by 0.4 eV per atom on average, and a compound carries its elements' errors in proportion.", "The states at the Fermi level are averaged over about 0.1 eV.", "A label such as Zr1 counts that element's sites, in the structure's order.", "The formation energy is relative to ω-Zr (lower in r²SCAN than its usual form), fcc Ir and α-Ga.", "Our list of phases has no other structure of this formula, so none was compared."], "values": {"formation_energy_eV_per_atom": -0.745, "energy_above_hull_meV_per_atom": 68, "cohesive_energy_eV_per_atom": 5.42, "band_gap_eV": 0.0, "states_at_fermi_level_per_eV_per_atom": 0.56, "unenhanced_sommerfeld_coefficient_mJ_per_K2_per_mol_of_atoms": 1.31, "density_g_per_cm3": 8.84, "volume_Å3_per_atom": 18.12, "magnetic_order": "none", "formation_energy_with_spin_orbit_eV_per_atom": -0.749, "band_gap_with_spin_orbit_eV": 0.0, "states_at_fermi_level_with_spin_orbit_per_eV_per_atom": 0.53, "dimensions_of_bonding": 3, "is_polar": false, "nearest_neighbours_Å": {"Ga–Ga": 2.46, "Ir–Ga": 2.5, "Zr–Ga": 2.74}, "neighbours": {"Zr1": "7 Ga (1 at 2.74, 4 at 2.84 and 2 at 3.01 Å), 2 Ir at 3.31 Å and 8 Zr (4 at 3.42, 2 at 3.68 and 2 at 3.77 Å)", "Zr2": "6 Ga (1 at 2.84, 3 at 2.86 and 2 at 2.92 Å), 3 Ir (2 at 2.99 and 1 at 3.40 Å) and 7 Zr at 3.40 to 3.77 Å", "Ir": "4 Ga at 2.50 Å and 8 Zr (4 at 2.99, 2 at 3.31 and 2 at 3.40 Å)", "Ga1": "2 Ga at 2.46 Å (105° apart) and 7 Zr (1 at 2.74, 4 at 2.86 and 2 at 3.01 Å)", "Ga2": "1 Ga at 2.46 Å, 2 Ir at 2.50 Å and 6 Zr (3 at 2.84, 1 at 2.86 and 2 at 2.92 Å)"}, "shortest_distances_of_other_pairs_Å": {"Ir–Ir": 3.77}, "lowest_mixture_of_other_formulas": [{"formula": "ZrGa", "space_group": "I4_1/amd", "share_of_atoms": 0.571, "formation_energy_eV_per_atom": -0.724, "structure_is_from": "the Materials Project"}, {"formula": "ZrIrGa", "space_group": "P-62m", "share_of_atoms": 0.429, "formation_energy_eV_per_atom": -0.932, "structure_is_by_analogy": true}], "energy_above_that_mixture_meV_per_atom": 68}, "structure": {"cell": {"a": 3.767, "b": 10.172, "c": 13.24}, "sites": [["Zr", "4c", 0, 0.0074, 0.25], ["Zr", "8f", 0, 0.3092, 0.0969], ["Ir", "4a", 0, 0, 0], ["Ga", "4c", 0, 0.7385, 0.25], ["Ga", "8f", 0, 0.4097, 0.6028]], "relaxed_in": "r²SCAN", "before_relaxation": {"source": "a calculated one from the Alexandria database", "space_group": "Cmcm", "cell": {"a": 3.726, "b": 10.289, "c": 13.466}, "sites": [["Zr", "4c", 0, 0.006, 0.25], ["Zr", "8f", 0, 0.3102, 0.095], ["Ir", "4a", 0, 0, 0], ["Ga", "4c", 0, 0.7408, 0.25], ["Ga", "8f", 0, 0.4083, 0.6041]]}}, "notes_on_the_results": {"notes": ["No lower state came from starting with parallel or opposed spins."]}, "run_times": {"relaxation_and_ground_state": ["The learned potential PET-MAD, first guess at the structure, which DFT may not use (14 atoms): 12 s on 4 vCPUs (AMD EPYC).", "r²SCAN single point, 2 runs (14 atoms): 16 s (180 k-points, light settings) and 19 s (40 k-points, spin-polarised) on 4 vCPUs (AMD EPYC).", "r²SCAN single point, 9 runs: from 8 s (14 atoms, 180 k-points, spin-polarised, light settings) to 38 s (28 atoms, 90 k-points, spin-polarised, light settings) on 16 vCPUs, summing to 2.4 min.", "r²SCAN relaxation, 2 runs (14 atoms): 13 s (160 k-points, 6 steps) and 30 s (450 k-points, 5 steps) on 16 vCPUs (AMD EPYC).", "r²SCAN single point with band energies (14 atoms, 225 k-points, bands at 188 k-points): 17 s on 16 vCPUs (AMD EPYC).", "r²SCAN single point with density of states (14 atoms, 96 k-points, 768-point k-mesh for the density of states): 13 s on 16 vCPUs (Intel Xeon).", "r²SCAN+SOC single point with density of states (14 atoms, 96 k-points, 768-point k-mesh for the density of states): 58 s on 16 vCPUs (AMD EPYC).", "Together these used 77 vCPU-minutes."]}}